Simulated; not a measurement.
{"formula": "Ba6PN2I3", "space_group": "C2/m", "property": "Bader charges", "method": {"name": "r²SCAN+rVV10, with Bader's analysis of the density", "program": "our DFT code", "known_error": "In our tests on over 100 crystals, our DFT code's and VASP's mean charges of an element differed by 0.01 e in the median, and by about 0.3 e at most, in perchlorates, where our DFT code's match a calculation with all the electrons."}, "notes": ["A Bader charge is not an oxidation state: in a salt it's usually smaller, and in an alloy it also counts how the atoms share the space.", "Our own script averages the atoms' charges, and gives any maximum of the density on a bond between two like atoms of a non-metal or metalloid to those atoms.", "The values leave out spin–orbit coupling.", "The remaining notes are on the crystal's structure and ground state.", "The gap in r²SCAN+rVV10 is typically 20 to 30% too narrow, by our tests."], "values": {"mean_charges_e": {"Ba": 1.33, "P": -1.84, "N": -1.87, "I": -0.8}, "mean_basin_volumes_Å3": {"Ba": 28.7, "P": 41.1, "N": 22.9, "I": 49.2}}, "structure": {"cell": {"a": 7.516, "b": 13.027, "c": 8.683, "beta": 106.91}, "sites": [["Ba", "4i", 0.3067, 0, 0.8208], ["Ba", "8j", 0.2436, 0.1838, 0.1823], ["P", "2a", 0, 0, 0], ["N", "4g", 0, 0.3322, 0], ["I", "2d", 0, 0.5, 0.5], ["I", "4h", 0, 0.1582, 0.5]], "relaxed_in": "r²SCAN+rVV10", "starting_structure": "a calculated one from the Alexandria database"}, "ground_state": {"method": "r²SCAN+rVV10", "program": "our DFT code", "energy_above_hull_meV_per_atom": 17, "magnetic_order": "none"}, "run_times": {"this_property": ["Our DFT code, r²SCAN+rVV10 single point with Bader charges (12 atoms, 100 k-points): 8 s on 16 vCPUs (AMD EPYC)."]}}